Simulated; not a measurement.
{"material": "amorphous Si₀.₇Sr₀.₃O₁.₇ on InAs", "family": "amorphous insulators on silicon, germanium and other cubic channels", "design": {"channel": "InAs", "host": "Si", "guest": "Sr", "share": 0.3, "nitrogen": 0}, "what": "band alignment of amorphous Si₀.₇Sr₀.₃O₁.₇ and InAs(001), as the mean of 10 stacks", "method": "A stack is periodic, with two abrupt interfaces on InAs(001), and has no native oxide, interlayer, hydrogen or fixed charge. Both of the channel's faces end in In. The insulator has just enough extra anions to take the electrons of the faces' cut bonds. The insulator was melted and quenched between the faces by the learned potential PET-MAD, with every mass set to 25 u, under restraints that keep the channel whole, its back bonds free of anions, the anions apart and the film unpolarised. Then r²SCAN relaxed it for up to about eight steps at one k-point, with the channel's inner planes held, and lined up the two sides by the potentials at their atoms. The insulator's edges are medians over 6 cells of the glass alone, which PET-MAD quenched and r²SCAN relaxed. They are from PBE0 with 1/ε∞ of exact exchange, in one snapshot of PET-MAD's zero-point and 300 K vibrations. The channel's edges are HSE06's at r²SCAN's lattice, with the valence edge raised as spin–orbit coupling raises r²SCAN's. The code is our DFT code, but for the channel's lattice and spin–orbit shift and the glass's ε∞, which are VASP's. The optical permittivity is from r²SCAN in VASP.", "check_against_measurements": {"summary": "This method failed its check, against internal photoemission from one group on 12 channels and photoemission from seven groups on silicon. Between channels, a change in the insulator's conduction edge over the channel's valence edge was 0.68 eV off (root mean square), where 0.5 was allowed and predicting no change gives 0.70. A change of insulator was 0.69 eV off for electrons, against 0.64, and 0.87 for holes, against 0.92. Without silica, both were about twice as far off as predicting no change. Against internal photoemission, the conduction edges of insulators other than silica lay 0.5 eV too low on silicon, on average, and 0.5 eV too high on germanium. Barriers for holes were 0.7 eV too high on average, and Al₂O₃'s and HfO₂'s on silicon 0.9 to 2.3 eV too high. Nine of the alloy channels weren't compared, SiGe among them. The channel's gap, which the barrier for electrons subtracts, is unchecked, as are the density, the permittivity and the bonds.", "properties": {}}, "caveats": ["The potential feels no long-range field, and it sets where the ions near the interface end up, and so the interface's dipole. Melting eight pairs again in r²SCAN moved their mean barriers by up to 0.7 eV, and the standard errors leave that out.", "A stack has a gap if r²SCAN gives it over 0.3 eV at its one k-point. The others are averaged in, and the mean is unsound if they are the majority.", "By our own rule, a cell is partly crystallised if its cations' strongest Bragg peak is over half a perfect crystal's. Glassy ones have 0.15 to 0.4 of it, and some lie between.", "The hybrid's gaps of these glasses can miss those of real films by about 2 eV either way. Silica's is 9.9 eV against a measured 8.9 (Afanas'ev and Stesmans, 2000)."], "percent_of_stacks_with_a_gap": 100.0, "channel_gap_ev": 0.236, "values": {"electron_barrier_ev": 4.005, "hole_barrier_ev": 3.683, "insulator_gap_ev": 7.923, "density_g_cm3": 2.895, "optical_permittivity": 2.362}, "standard_errors_of_sampling": {"electron_barrier_ev": 0.177, "hole_barrier_ev": 0.2, "insulator_gap_ev": 0.123, "density_g_cm3": 0.034, "optical_permittivity": 0.019}, "standard_deviation_between_stacks_ev": 0.55, "with_the_glass_edges_from": {"r2scan": {"electron_barrier_ev": 3.008, "hole_barrier_ev": 1.414}, "hse06": {"electron_barrier_ev": 3.229, "hole_barrier_ev": 2.24}, "dielectric_dependent_pbe0_at_rest": {"electron_barrier_ev": 4.105, "hole_barrier_ev": 3.767}}, "partly_crystallised_but_counted_with_the_rest": {"stacks": "0 of 10", "cells_of_the_glass": "0 of 6"}, "definitions": "The barrier for holes is the channel's valence edge less the insulator's, and that for electrons is the insulator's conduction edge less the channel's. By our own rule, the glass's valence edge passes over one filled level for every 20 anions, which in oxides usually puts it 0.2 to 0.7 eV under the highest, and with nitrogen can put it further. Its conduction edge passes over up to as many empty levels that are spread over fewer than ten atoms.", "run_times": ["r²SCAN and HSE06 on the channel's crystal in our DFT code (8 atoms): 52 s on 16 vCPUs (AMD EPYC).", "melt, quench and vibrations of the glass with PET-MAD, 6 runs (108 atoms): 1,005 to 2,732 s each on 4 vCPUs (AMD EPYC, Intel Xeon).", "r²SCAN relaxation of the glass in our DFT code, 6 runs (108 atoms): 101 to 425 s each on 16 vCPUs (AMD EPYC, Intel Xeon).", "levels of the glass in our DFT code, once with HSE06 and twice with dielectric-dependent PBE0, 6 runs (108 atoms): 180 to 678 s each on 16 vCPUs (AMD EPYC, Intel Xeon).", "melt and quench of the insulator on the channel with PET-MAD, 10 runs (262 atoms): 1,154 to 1,690 s each on 16 vCPUs (AMD EPYC).", "r²SCAN relaxation of the stack in our DFT code, 10 runs (262 atoms): 477 to 724 s each on 16 vCPUs (Intel Xeon)."]}